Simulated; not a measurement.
{"formula": "Tl2Ag2NpS4", "space_group": "C2/m", "property": "magnetic ground state among collinear orders", "method": {"name": "r²SCAN", "program": "dft", "known_error": "On compounds of Ce, Yb and the actinides in our tests, it told rightly whether a magnet has a net moment or is an antiferromagnet in 29 of 41, and gave moments to 30 of 43 that have no magnetic order."}, "notes": ["The moments are spins alone, and a site's is that within a sphere whose radius is about 0.4 of its atom's shortest bond.", "A label such as S1 counts that element's sites, in the structure's order.", "The values with spin–orbit coupling rest on a further run, with no atom moved and the spins started along c. All the others leave it out. A small change in an actinide's spin doesn't show that the coupling matters little.", "A partly filled 5f shell has several states in r²SCAN, and a calculation can end in one that is up to 0.1 eV per atom above the lowest, with another gap and another ranking of the magnetic orders.", "The moments on neptunium are the spins alone, without the orbital moment, which opposes the spin and is usually as large or larger. The real moments on neptunium, and their order, may be quite different, or they may vanish.", "r²SCAN puts the filled 5f levels of neptunium too high and the empty ones too low, so the real gap may be much wider than r²SCAN's.", "With spin–orbit coupling a gap in r²SCAN is usually too narrow, so it needn't be nearer the real one than the gap without."], "caution": "Some of these results are doubtful; see the notes after them.", "structure": {"cell": {"a": 15.039, "b": 4.112, "c": 7.675, "beta": 111.72}, "sites": [["Tl", "4i", 0.1391, 0, 0.5671], ["Ag", "4i", 0.3207, 0, 0.0262], ["Np", "2a", 0, 0, 0], ["S", "4i", 0.1931, 0, 0.1921], ["S", "4i", 0.4941, 0, 0.2337]], "relaxed_in": "r²SCAN", "starting_structure": "a calculated one from the Alexandria database"}, "values": {"magnetic_order": "ferromagnetic", "kind_of_order_is_decided_in_this_method": true, "net_moment_μB_per_formula_unit": 3.0, "magnetisation_T": 0.16, "site_moments_μB": {"Np": 2.99, "S1": -0.04, "S2": -0.05}, "with_spin_orbit": {"sizes_of_spin_moments_μB": {"Np": 2.82}, "net_spin_moment_μB_per_formula_unit": 2.86}, "without_it_on_the_same_k_points": {"sizes_of_spin_moments_μB": {"Np": 2.99}, "net_spin_moment_μB_per_formula_unit": 3.0}, "list_of_orders": [{"order": "parallel spins", "energy_meV_per_magnetic_atom": 0}, {"order": "spins opposed in half of the Np–Np pairs at 4.11 Å, none at 7.67 Å and 1/4 at 7.80 Å", "energy_meV_per_magnetic_atom": 1.3}, {"order": "spins opposed in all of the Np–Np pairs at 4.11 Å, all at 7.67 Å and half at 7.80 Å", "energy_meV_per_magnetic_atom": 4.1}, {"order": "spins opposed in all of the Np–Np pairs at 4.11 Å, none at 7.67 Å and half at 7.80 Å", "energy_meV_per_magnetic_atom": 4.6}]}, "ground_state": {"method": "r²SCAN", "program": "dft", "energy_above_hull_meV_per_atom": 3}, "notes_on_the_results": {"notes": ["By their coarse meshes of k-points, the list's energies can be several meV off.", "This is the lowest state found from eight collinear starts. The list's distances and energies, per Np, are from rougher runs with fewer k-points, on the structure relaxed from parallel spins. With the two compared states relaxed and with the full k-points, the best other state of short period (spins opposed in all of the pairs at 4.11 Å, all at 7.67 Å and half at 7.80 Å) lies 3.8 meV per Np higher. An order that turns over less often, as with two layers up and two down, or unevenly, as with one spin in four, lies closer to parallel spins, at +1.7 meV per Np with the full k-points, but isn't counted as the best other state. The list leaves out further states, from +67 up."]}}